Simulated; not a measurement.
{"formula": "BaMn2Ge2", "space_group": "I4/mmm", "property": "vacancy", "of": {"defect": "Ba vacancy", "charge": 0}, "method": {"name": "r²SCAN supercell, relaxed in a fixed cell", "program": "dft", "known_error": "In 25 pure metals the vacancy's energy was 0.3 eV from the measured one on average and up to 1.1 eV off; no alloy or metallic compound was checked, and of magnetic compounds only two oxides, whose O vacancies were 0.3 and 0.9 eV too high."}, "notes": ["It is in an antiferromagnetic supercell of 50 atoms that repeats every 10.0 Å.", "In the compound the chemical potential of Ba is at most its element's, and wherever it is lower, the vacancy costs less by as much.", "The remaining notes are on the crystal's structure and ground state.", "r²SCAN can give a metal moments that are too large, or that the real one lacks, and can choose the wrong order.", "r²SCAN's large moments on Mn made several metals' volumes over 5% too large in our tests."], "values": {"formation_energy_with_its_atom_put_in_its_element_eV": 3.57, "the_same_with_no_atom_moved_eV": 3.68, "element_as": "bcc Ba (space group Im-3m)", "change_of_net_moment_muB": 0.0}, "structure": {"cell": {"a": 4.472, "c": 10.969}, "sites": [["Ba", "2a", 0, 0, 0], ["Mn", "4d", 0, 0.5, 0.25], ["Ge", "4e", 0, 0, 0.3729]], "relaxed_in": "r²SCAN", "starting_structure": "a calculated one from the Materials Project"}, "ground_state": {"method": "r²SCAN", "program": "dft", "energy_above_hull_meV_per_atom": 0, "magnetic_order": "antiferromagnetic"}, "notes_on_the_results": {"notes": ["Relaxing moves the nearest atoms: 10 Ge by under 0.01 Å on average; 8 Mn by 0.08 Å inwards.", "A learned potential (PET-OMat) gave DFT its first guess, and found no other low minimum by pushing the atoms around this vacancy."]}, "run_times": {"this_property": ["The learned potential PET-OMat, relaxations of a supercell with a vacancy (49 atoms, 1 defect position): 35 s on 16 vCPUs (AMD EPYC).", "r²SCAN relaxation in a fixed cell, 2 runs (18 k-points, spin-polarised, 4 steps): 93 s (49 atoms) and 2.4 min (50 atoms) on 16 vCPUs.", "r²SCAN single point, 2 runs (5 atoms, spin-polarised): 44 s (180 k-points) and 4.3 min (1,440 k-points) on 4 vCPUs (Intel Xeon).", "r²SCAN single point, 2 runs (49 atoms, spin-polarised): 2.0 min (18 k-points) and 5.1 min (144 k-points) on 16 vCPUs (AMD EPYC).", "Together these used 3.5 vCPU-hours.", "Its runs, timed or not, include those on the perfect crystal, but not any shared ones behind its element's energy."]}}